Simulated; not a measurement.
{"title": "Dissociative adsorption, on bare TiN(100): ZnEt₂ dissociates at its bond to Et", "sort": "dissociative adsorption", "process": "Steps of this sort occur in chemical vapour and atomic layer deposition. These molecules and this surface are one of many combinations that were calculated for comparison, and need not be a working process.", "equation": "ZnEt₂ → ZnEt* + Et*", "notation": "A star marks what is bound to the surface. Et is ethyl.", "surface": "bare TiN(100)", "molecules": ["ZnEt₂, diethylzinc (DEZ)"], "series": [{"series": "on several surfaces: ZnEt₂ dissociates at its bond to Et", "what_changes": "the surface", "here": "bare TiN(100)"}, {"series": "on bare TiN(100): ZnEt₂ loses one Et after another, the first as it arrives from the gas", "what_changes": "the number of ligands already lost", "here": 0}], "method": {"slab": "The slab was cut from the bulk crystal, with 4 atomic layers. The lowest 2 are held at the bulk's places. The cell has r²SCAN+rVV10's own lattice constants. For this record DFT relaxed all but the 52 held atoms of the slab's 104 (Ti₅₂N₅₂), in a periodic cell of 10.77 by 10.77 Å at 90° (1.16 nm²) that is 25 Å high.", "dft": "Plane-wave PAW DFT in our DFT code, with a cutoff of 510 eV (around which the plane waves fade out), a 3×3 mesh of k-points centred on Γ, Gaussian smearing of 0.2 eV and a dipole correction. Each gas is one molecule in a box, at the same cutoff. Structures were converged on r²SCAN+rVV10's own forces, to 0.03 eV/Å unless a doubt says otherwise, by our optimiser, in which a learned potential only chooses the next point. Each energy is then a single point with a search for lower electronic states, magnetic ones included. The values in rev-vdW-DF2 and RPBE are such single points on r²SCAN+rVV10's structures, and not those methods' own minima or saddles. RPBE has no dispersion term, so can put a state that dispersion binds, as it does a large adsorbed molecule, far too high.", "search": "Paths were searched with the potential PET-MAD (PET-MAD-S 1.6, learned from r²SCAN without spin), with D3(BJ) added. From 6 choices of reacting atoms it relaxed 224 poses with the bonds half made, tried to climb from 39 of them to saddles, and drove the bonds from 20 other starts, and found 21 paths, repeats included. The choices were of these sorts: with the molecule's Zn brought to an N atom bonded to five Ti, and its C to a Ti atom bonded to five N; over one Ti atom; with the molecule's Zn brought to a Ti atom bonded to five N, and its C to a Ti atom bonded to five N. A second learned potential made 170 further searches for saddles and relaxed 200 poses of the adsorbed gas. The path that is given began as the second potential's proposal. 8 of the lowest paths were then tried in DFT. The record gives one that runs downhill from the gas if there is one, and otherwise the lowest, preferring those without side reactions. Each saddle has a negative curvature in DFT, and was followed down on both sides. A lower path, or another reaction altogether, may exist. Any barrier between the gas and the path's start wasn't searched for in DFT.", "zero_point_terms": "They are harmonic, from the vibrations of 16 atoms at and around the reacting bonds, with all the others held. Each is for r²SCAN+rVV10's own states, and needn't suit a method whose value is between others. None is given for a value whose free molecule isn't wholly among those atoms.", "warnings": "The optimiser's points go through the program's interface for dynamics, which can warn of a trajectory's energy whenever the search jumps to an unrelated structure. A real change of electronic state at a given structure shows against its single point, and is then listed as a doubt."}, "known_errors": ["This sort of step missed our check against measurements. Against 10 barriers from the gas to the dissociation of H₂, CH₄ and NH₃ on elemental metals, derived from experiments, r²SCAN+rVV10 was off by 0.34 eV on average (55% of their mean size), and too low in 9. Of 24 differences over 0.3 eV between those cases, r²SCAN+rVV10 had the right sign in 24, and was off by 0.26 eV (35%) on average. Most of the references are for a rigid face, where ours relaxes. That of H₂ on Ru is on the way in from the gas, where ours is a later saddle. No precursor was checked.", "In 97 random steps of this kind, searched with one potential, a second search with twice the tries found a path more than 0.1 eV lower, or one with no barrier, in 16, where barriers averaged 0.9 eV. Three slower ones hadn't ended, and neither search can find a mechanism that wasn't among its routes.", "On our structures, mostly of non-metals, VASP's single points repeated 133 of r²SCAN+rVV10's barriers to 0.008 eV on average (1% of their mean size), and 159 reaction energies to 0.012 eV (1%). A finer k-mesh moved such values by under 0.01 eV on average (under 1%), and by 0.17 eV at most.", "Reactions weren't tested so.", "Energies are electronic ones, extrapolated to no smearing, with no zero-point, thermal or entropy terms and no spin–orbit coupling. They hold for this slab and coverage, and the slab's size wasn't varied for this case."], "reacting_bonds": {"site_and_mechanism": "with the molecule's Zn brought to a Ti atom bonded to five N, and its C to a Ti atom bonded to five N", "bonds_to_break": ["Zn105–C114"], "pairs_that_the_search_drew_together": ["Zn105–Ti82", "C114–Ti86"]}, "outcome": "One saddle was found on the path.", "values": [{"quantity": "barrier", "definition": "The energy of the saddle less that of the adsorbed complex. The path itself starts 0.04 eV above the latter, and no barrier between those two was calculated.", "eV": {"r²SCAN+rVV10": 0.67, "rev-vdW-DF2": 0.74, "RPBE": 1.1}, "agreement": "The slab's 2 methods with dispersion span 0.07 eV, or 10% of r²SCAN+rVV10's value.", "zero_point_term_to_add_eV": {"r²SCAN+rVV10": -0.04}}, {"quantity": "saddle's energy from the gas", "definition": "The energy of the saddle less that of the reactants apart. It's negative where the saddle lies below the gas's level.", "eV": {"rev-vdW-DF2": -0.18, "RPBE": 1.44}}, {"quantity": "reverse barrier", "definition": "The energy of the saddle less that of the path's end.", "eV": {"r²SCAN+rVV10": 0.11, "rev-vdW-DF2": 0.16, "RPBE": 0.31}, "agreement": "The slab's 2 methods with dispersion span 0.05 eV, or 45% of r²SCAN+rVV10's value.", "zero_point_term_to_add_eV": {"r²SCAN+rVV10": -0.01}}, {"quantity": "largest rise", "definition": "Each method's own largest rise from one state to a later one, between the reactants and the products, among the states that it calculated. In r²SCAN+rVV10 it's from the adsorbed complex to the saddle.", "eV": {"r²SCAN+rVV10": 0.67, "rev-vdW-DF2": 0.74, "RPBE": 1.44}, "agreement": "The slab's 2 methods with dispersion span 0.07 eV, or 10% of r²SCAN+rVV10's value.", "zero_point_term_to_add_eV": {"r²SCAN+rVV10": -0.04}}, {"quantity": "adsorption energy", "definition": "The energy of the adsorbed complex less that of the reactants apart. It's negative where the gas binds, before it reacts. Only places near the reacting sites were searched.", "eV": {"r²SCAN+rVV10": -1.27, "rev-vdW-DF2": -0.92, "RPBE": 0.35}, "agreement": "The slab's 2 methods with dispersion agree on the sign, and span 0.35 eV, or 28% of r²SCAN+rVV10's value. RPBE, without dispersion, has the opposite sign to r²SCAN+rVV10."}, {"quantity": "reaction energy", "definition": "The energy of the path's end less that of the reactants apart. It's negative where the step releases energy. The product is the minimum in which this path ends, and may not be the lowest.", "eV": {"rev-vdW-DF2": -0.33, "RPBE": 1.14}}], "rate_constants": {"about": "log₁₀ of rates in s⁻¹ over one saddle at one site, by harmonic transition-state theory. Each takes its method's energies, and r²SCAN+rVV10's quantum vibrations of the atoms that the zero-point terms cover, with those under 50 cm⁻¹ raised to that. The spread is that of the methods with dispersion. It isn't the whole error, since tunnelling, other paths, anharmonic motion and the other atoms' entropy are left out. None is given where a barrier is too low for the theory, or from a molecule that the method binds by under 3kT. They haven't been checked against measurements, and aren't rates of growth or etching.", "tables": [{"of": "From the adsorbed complex over the saddle. The molecule can desorb instead, so this doesn't rank gases by how readily they react.", "rates": [{"celsius": 100, "log10_per_second": {"r²SCAN+rVV10": 4.3, "rev-vdW-DF2": 3.3, "RPBE": null}, "spread_in_decades": 1.0}, {"celsius": 200, "log10_per_second": {"r²SCAN+rVV10": 6.1, "rev-vdW-DF2": 5.3, "RPBE": null}, "spread_in_decades": 0.8}, {"celsius": 300, "log10_per_second": {"r²SCAN+rVV10": 7.3, "rev-vdW-DF2": 6.7, "RPBE": null}, "spread_in_decades": 0.6}, {"celsius": 400, "log10_per_second": {"r²SCAN+rVV10": 8.1, "rev-vdW-DF2": 7.6, "RPBE": null}, "spread_in_decades": 0.5}]}, {"of": "Backwards from the path's end over the saddle.", "rates": [{"celsius": 100, "log10_per_second": {"r²SCAN+rVV10": 10.9, "rev-vdW-DF2": 10.2, "RPBE": 8.2}, "spread_in_decades": 0.7}, {"celsius": 200, "log10_per_second": {"r²SCAN+rVV10": 11.2, "rev-vdW-DF2": 10.7, "RPBE": 9.0}, "spread_in_decades": 0.5}, {"celsius": 300, "log10_per_second": {"r²SCAN+rVV10": 11.4, "rev-vdW-DF2": 10.9, "RPBE": 9.6}, "spread_in_decades": 0.5}, {"celsius": 400, "log10_per_second": {"r²SCAN+rVV10": 11.5, "rev-vdW-DF2": 11.1, "RPBE": 10.0}, "spread_in_decades": 0.4}]}]}, "notes": ["A separate search over sites and conformers found no product of this equation alone that lies more than 0.05 eV below this path's."], "states": {"about": "All of these are r²SCAN+rVV10's, unless a key names another method. An atom's number is its place in the cell, and a bonded neighbour is any atom within about 1.3 times the sum of the covalent radii, which at a saddle can be a mere contact. Energies count from the surface before the step, with any arriving gas far away. An imaginary wavenumber is from DFT's curvature along a direction that the optimiser's model gave, so its size is a lower limit. Stiff vibrations are the harmonic ones above 1300 cm⁻¹, of the atoms around the reacting bonds alone. Where a molecule has no bound empty level, its LUMO is a state of its box. A d band's centre is taken from 10 eV below the Fermi level to 5 eV above. The dipole is the whole cell's, and is positive where its positive end is on top.", "in_order": [{"state": "the surface before the step", "is": "a minimum", "bonded_neighbours_Å": {"Ti82": "N69 2.00, N104 2.12, N95 2.12, N103 2.12, N94 2.12", "Ti86": "N73 2.00, N93 2.12, N94 2.12, N95 2.12, N99 2.12"}, "bader_charges_e": {"Ti82": 1.84, "Ti86": 1.84}, "work_function_eV": 2.79, "d_band_centres_from_the_fermi_level_eV": {"Ti82": 0.6, "Ti86": 0.6}, "dipole_e_Å": -0.14}, {"state": "the arriving gas", "is": "a molecule of ZnC₄H₁₀", "lengths_Å": {"Zn105–C114": 1.93}, "stiff_vibrations_per_cm": [1446, 3000, 3037], "bonded_neighbours_Å": {"Zn105": "C107 1.93, C114 1.93", "C114": "H119 1.10, H118 1.10, C113 1.53, Zn105 1.93"}, "bader_charges_e": {"Zn105": 0.78, "C114": -0.31}, "homo_lumo_gap_eV": {"r²SCAN+rVV10": 5.15}}, {"state": "the adsorbed complex", "is": "a minimum off the path, the lowest that was found with the gas whole, which may lie at another site", "energy_eV": -1.27, "lengths_Å": {"Zn105–C114": 2.0, "Zn105–N100": 2.07, "Zn105–Ti88": 3.0}, "stiff_vibrations_per_cm": [1448, 2910, 3005], "bonded_neighbours_Å": {"Ti88": "N75 2.06, N97 2.10, N101 2.13, N96 2.13, N100 2.13", "N100": "Zn105 2.07, Ti65 2.10, Ti88 2.13, Ti90 2.13, Ti91 2.17, Ti87 2.18", "Zn105": "C107 2.00, C114 2.00, N100 2.07", "C114": "H119 1.10, H118 1.10, C113 1.53, Zn105 2.00"}, "bader_charges_e": {"Ti88": 1.87, "N100": -1.81, "Zn105": 0.77, "C114": -0.34, "sum over the atoms from the gas": -0.18}, "work_function_eV": 3.05, "dipole_e_Å": -0.32, "other_bonds_since_the_reactants": "N100–Zn105 formed"}, {"state": "the path's start", "is": "a minimum", "energy_eV": -1.24, "lengths_Å": {"Zn105–C114": 1.98, "Zn105–Ti82": 2.69, "C114–Ti86": 2.81}, "other_bonds_since_the_reactants": "N95–Zn105 formed"}, {"state": "the saddle", "is": "a saddle", "lengths_Å": {"Zn105–C114": 2.68, "Zn105–Ti82": 2.81, "C114–Ti86": 2.23}, "imaginary_wavenumber_per_cm": 34, "stiff_vibrations_per_cm": [1416, 2797, 2975], "bonded_neighbours_Å": {"Ti82": "N69 2.08, N103 2.09, N94 2.11, N95 2.14, N104 2.14, C107 2.62", "Ti86": "N95 2.10, N93 2.10, N94 2.13, N99 2.13, N73 2.21, C114 2.23", "Zn105": "C107 2.07, N95 2.07", "C114": "H119 1.10, H118 1.11, C113 1.53, Ti86 2.23"}, "bader_charges_e": {"Ti82": 1.88, "Ti86": 1.94, "Zn105": 0.33, "C114": -0.38}, "work_function_eV": 3.39, "dipole_e_Å": -0.55, "other_bonds_since_the_reactants": "Ti82–C107 and N95–Zn105 formed"}, {"state": "the path's end", "is": "a minimum", "lengths_Å": {"Zn105–C114": 3.81, "Zn105–Ti82": 2.89, "C114–Ti86": 2.17}, "stiff_vibrations_per_cm": [1424, 2962, 3001], "bonded_neighbours_Å": {"Ti82": "N69 2.05, N94 2.10, N103 2.10, N104 2.14, N95 2.15, Zn105 2.89", "Ti86": "N95 2.10, N99 2.12, N93 2.13, N94 2.13, N73 2.27, C114 2.17", "Zn105": "C107 2.02, Ti83 2.56, Ti82 2.89", "C114": "H119 1.10, H118 1.10, C113 1.52, Ti86 2.17"}, "bader_charges_e": {"Ti82": 1.86, "Ti86": 1.96, "Zn105": 0.16, "C114": -0.35, "sum over the atoms from the gas": -0.85}, "work_function_eV": 3.45, "dipole_e_Å": -0.59, "other_bonds_since_the_reactants": "Ti83–Zn105 formed"}]}, "structures": {"about": "Positions in Å of the reacting groups and the atoms that hold them, with the vacuum along +z. The slab is periodic in its plane, so two bonded atoms may be printed a cell apart. The minima and saddles are r²SCAN+rVV10's.", "the path's start": "N69 9.94 4.14 10.24; N73 12.43 2.48 10.24; Ti82 9.88 4.18 12.28; Ti83 11.60 6.65 12.24; Ti86 12.47 2.44 12.29; N93 12.85 0.40 12.36; N94 10.35 2.07 12.42; N95 12.02 4.56 12.45; N99 14.52 2.90 12.37; N103 7.85 3.73 12.38; N104 9.51 6.23 12.35; Zn105 11.34 3.55 14.45; C106 10.34 5.98 15.64; C107 9.83 4.63 15.13; H108 11.16 5.87 16.35; H109 10.71 6.61 14.82; H110 9.55 6.56 16.13; H111 8.95 4.77 14.50; H112 9.47 4.02 15.97; C113 11.91 1.00 15.68; C114 12.65 2.21 15.08; H115 11.40 0.42 14.91; H116 12.59 0.32 16.20; H117 11.14 1.31 16.40; H118 13.16 2.77 15.88; H119 13.46 1.86 14.44", "the saddle": "N69 9.94 4.14 10.25; N73 12.42 2.48 10.25; Ti82 9.90 4.12 12.33; Ti83 11.63 6.70 12.31; Ti86 12.43 2.46 12.46; N93 12.85 0.40 12.35; N94 10.34 2.06 12.36; N95 12.00 4.51 12.32; N99 14.51 2.90 12.36; N103 7.85 3.72 12.37; N104 9.52 6.23 12.35; Zn105 11.70 4.86 14.35; C106 8.81 5.42 15.30; C107 9.80 4.31 14.94; H108 8.46 5.35 16.34; H109 9.22 6.42 15.16; H110 7.90 5.35 14.69; H111 9.26 3.46 14.48; H112 10.19 3.85 15.85; C113 11.53 1.30 15.26; C114 12.51 2.32 14.69; H115 11.65 0.33 14.77; H116 11.67 1.11 16.34; H117 10.49 1.60 15.12; H118 12.53 3.21 15.36; H119 13.54 1.95 14.80", "the path's end": "N69 9.94 4.14 10.25; N73 12.42 2.49 10.25; Ti82 9.92 4.12 12.30; Ti83 11.65 6.70 12.35; Ti86 12.43 2.48 12.51; N93 12.85 0.40 12.34; N94 10.34 2.07 12.35; N95 12.02 4.54 12.37; N99 14.50 2.90 12.37; N103 7.85 3.72 12.35; N104 9.51 6.21 12.35; Zn105 10.83 5.69 14.56; C106 8.13 4.97 15.40; C107 9.46 4.30 15.09; H108 7.30 4.27 15.52; H109 8.19 5.56 16.32; H110 7.82 5.70 14.63; H111 9.30 3.42 14.44; H112 9.89 3.86 16.00; C113 11.43 1.14 15.18; C114 12.38 2.21 14.66; H115 11.64 0.16 14.73; H116 11.50 0.97 16.27; H117 10.39 1.39 14.97; H118 12.14 3.18 15.12; H119 13.41 1.98 14.97"}, "run_times": ["search for the step's paths with the learned potential PET-MAD and D3(BJ) (119 atoms): 4,247 s on 16 vCPUs (AMD EPYC).", "first guesses at the step's saddles with the learned potential PET-MAD and D3(BJ) (119 atoms): 563 s on 16 vCPUs (AMD EPYC).", "searches for saddles and their ends with a learned potential, and not DFT, 3 runs (119 atoms): 24 to 260 s each on one shared H100.", "turning groups about their bonds, with no energies: 2 s on 4 vCPUs (Intel Xeon).", "relaxations with a learned potential, and not DFT, 2 runs (119 atoms): 47 to 63 s each on one shared H100.", "checks of the proposed structures with the learned potential PET-MAD and D3(BJ), 2 runs (119 atoms): 19 to 139 s each on 8 vCPUs (AMD EPYC, Intel Xeon).", "r²SCAN+rVV10 relaxation in our DFT code, with the learned potential PET-MAD choosing the steps, 7 runs (104 to 119 atoms): 171 to 4,109 s each on 16 vCPUs (AMD EPYC, Intel Xeon).", "r²SCAN+rVV10 single point in our DFT code, with a search for lower electronic states, 10 runs (104 to 119 atoms): 602 to 3,324 s each on 16 vCPUs (AMD EPYC, Intel Xeon).", "r²SCAN+rVV10 relaxation of a molecule in our DFT code, with the learned potential PET-MAD choosing the steps (15 atoms): 26 s on 8 vCPUs (AMD EPYC).", "r²SCAN+rVV10 single point of a molecule in our DFT code, with a search for lower electronic states (15 atoms): 30 s on 8 vCPUs (AMD EPYC).", "r²SCAN+rVV10 search for saddles and their ends in our DFT code, with the learned potential PET-MAD choosing the steps (119 atoms): 4,879 s on 16 vCPUs (AMD EPYC).", "search for the lowest product with the learned potential PET-MAD and D3(BJ) (119 atoms): 710 s on 16 vCPUs (AMD EPYC).", "rev-vdW-DF2 single point of a molecule in our DFT code, with a search for lower electronic states (15 atoms): 25 s on 8 vCPUs (Intel Xeon).", "RPBE single point of a molecule in our DFT code, with a search for lower electronic states (15 atoms): 13 s on 8 vCPUs (Intel Xeon).", "rev-vdW-DF2 single point in our DFT code, with a search for lower electronic states (104 atoms): 604 s on 16 vCPUs (AMD EPYC).", "RPBE single point in our DFT code, with a search for lower electronic states (104 atoms): 472 s on 16 vCPUs (AMD EPYC).", "rev-vdW-DF2 single points on 3 structures in our DFT code, with a search for lower electronic states (119 atoms): 1,655 s on 16 vCPUs (AMD EPYC).", "RPBE single points on 3 structures in our DFT code, with a search for lower electronic states (119 atoms): 5,045 s on 16 vCPUs (Intel Xeon).", "r²SCAN+rVV10 force constants by finite differences in our DFT code, 4 runs (104 to 119 atoms): 4,006 to 6,271 s each on 16 vCPUs (AMD EPYC, Intel Xeon).", "r²SCAN+rVV10 force constants by finite differences in our DFT code (15 atoms): 214 s on 8 vCPUs (AMD EPYC)."]}